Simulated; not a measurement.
{"formula": "ZnNiO(AsO4)", "space_group": "Pnma", "property": "band gap", "method": {"name": "HSE06, without phonons or spin–orbit coupling", "program": "dft", "known_error": "In our tests on 44 magnetic insulators of 3d metals, HSE06 missed the measured gap, mostly an edge of absorption, by 0.7 eV on average, and was usually too wide."}, "notes": ["The least direct gap is taken within one spin.", "HSE06 can hold up moments and open a false gap in a compound that is really a metal, as many with one d electron or a mixed valence are.", "Coordinates of k are in the reciprocal axes of the conventional cell.", "The remaining notes are on the crystal's structure and ground state.", "r²SCAN+U can choose the wrong magnetic order, or give one to a crystal that really has none."], "structure": {"cell": {"a": 7.807, "b": 5.951, "c": 8.08}, "sites": [["Zn", "4c", 0.0076, 0.25, 0.3102], ["Ni", "4a", 0, 0, 0], ["As", "4c", 0.3446, 0.25, 0.8202], ["O", "4c", 0.0028, 0.25, 0.5405], ["O", "4c", 0.1474, 0.25, 0.9057], ["O", "4c", 0.3924, 0.25, 0.4049], ["O", "8d", 0.1412, 0.5118, 0.2042]], "relaxed_in": "r²SCAN+U (U = 2.4 eV on Ni)", "starting_structure": "a calculated one from the Materials Project"}, "values": {"band_gap_eV": 1.89, "gap_type": "indirect", "valence_top_at": "Γ", "conduction_bottom_at": "zone-boundary point k = (0, 0.5, 0.5)", "least_direct_gap_eV": 2.05, "least_direct_gap_at": "zone-boundary point k = (0, 0.5, 0.5)", "sizes_of_the_largest_moments_within_atomic_spheres_μB": {"Ni": 1.0, "O": 0.15}}, "ground_state": {"method": "r²SCAN+U", "program": "dft", "energy_above_hull_meV_per_atom": 77, "band_gap_eV": 0.41, "magnetic_order": "ferromagnetic"}, "notes_on_the_results": {"notes": ["Both edges belong to the majority spin.", "The remaining notes are on the crystal's structure and ground state.", "The crystal's relaxation began in space group P2_12_12_1 with 32 atoms in the primitive cell, and ended within 0.03 Å of the higher symmetry of space group Pnma.", "The gap depends on the magnetic order: on the k-points of the final runs in r²SCAN+U, an order with opposed spins at +2.0 meV per Ni has a gap about 0.5 eV wider than the given order's."]}, "run_times": {"this_property": ["HSE06 single point with band energies (32 atoms, 24 k-points, bands at 4 k-points, spin-polarised): 3.0 min on 16 vCPUs (Intel Xeon)."]}}